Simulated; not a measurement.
{"series": "Core levels after adsorption of the compounds MCp2 on bare NiSi(010), in the setting Pnma, whose b is the shortest axis", "what_changes": "the central atom M", "about": "These values are gathered from the members' own records, and the series may have further members that aren't given here. A pair of members is compared in the methods that have both. The methods disagree on it if two put it in opposite orders, each by more than any stated margin, and it's otherwise too close to tell if one is within that margin. Signs are counted likewise. A percentage is null where the mean size is within the margin. Agreement between methods doesn't show that they're right.", "quantities": [{"quantity": "shift of the named atom's line from the free molecule's, in eV", "methods_and_checks": ["Plane-wave PAW DFT in VASP 6.6.1, as the difference of total energies with and without a core hole, corrected on a surface for the hole's periodic images. Each functional takes the same structure, which r²SCAN+rVV10 in our DFT code relaxed, mostly from a learned potential's proposal. Each element's binding energies are tied to one measured line, so the functionals' agreement on their size shows little, and it's their changes between members that test them. The runs have a frozen core, and on our test molecules r²SCAN's 2p shifts of Al, Si, P and S were on average 6 to 7% larger than all-electron PySCF's, by up to 0.6 eV, and some metals' were off by as large a share or more. A small shift whose initial- and final-state parts nearly cancel can be off by a larger one. A member with unlike atoms of an element gives the sort that its note names. Unless the quantity names an element, that atom can be of another element from one member to the next, as the one that binds comes first. Outside metals each face has its own zero, its vacuum level, so a change of binding energy between faces includes that of their potentials, and spectra wouldn't show it as it stands. Members can differ in their site and coverage, and their own records have the known errors."], "members": [{"member": "MgCp2", "note": "2p3/2 of Mg in MgCp2, bonded to 5 C, and to 2 Ni and Si of the surface; counted from free MgCp2's Mg bonded to 10 C; its own record has a doubt; its sort is unchecked against measurements", "r²SCAN": -1.44, "RPBE": -1.55, "PBEsol": -1.46}, {"member": "RuCp2", "note": "3d5/2 of Ru in RuCp2, bonded to H and 6 C, and to 2 Si and Ni of the surface; counted from free RuCp2's Ru bonded to 10 C; its own record has a doubt; its sort is unchecked against measurements", "r²SCAN": -0.96, "RPBE": -1.09, "PBEsol": -0.99}], "agreement": {"margin": 0.1, "all methods": {"on_each_member's_sign": {"agree": 2, "disagree": 0}, "on_each_pair's_order": {"agree": 1, "disagree": 0}}, "RPBE against r²SCAN": {"on_each_member's_sign": {"agree": 2, "disagree": 0}, "on_each_pair's_order": {"agree": 1, "disagree": 0}, "mean_difference": -0.12, "mean_absolute_difference_as_percent_of_the_mean_size": 10.0, "mean_absolute_difference_in_changes_between_members_as_percent_of_their_mean_size": 4.2}, "PBEsol against r²SCAN": {"on_each_member's_sign": {"agree": 2, "disagree": 0}, "on_each_pair's_order": {"agree": 1, "disagree": 0}, "mean_difference": -0.025, "mean_absolute_difference_as_percent_of_the_mean_size": 2.1, "mean_absolute_difference_in_changes_between_members_as_percent_of_their_mean_size": 2.1}}}, {"quantity": "C 1s binding energy from the Fermi level, in eV", "methods_and_checks": ["Plane-wave PAW DFT in VASP 6.6.1, as the difference of total energies with and without a core hole, corrected on a surface for the hole's periodic images. Each functional takes the same structure, which r²SCAN+rVV10 in our DFT code relaxed, mostly from a learned potential's proposal. Each element's binding energies are tied to one measured line, so the functionals' agreement on their size shows little, and it's their changes between members that test them. The runs have a frozen core, and on our test molecules r²SCAN's 2p shifts of Al, Si, P and S were on average 6 to 7% larger than all-electron PySCF's, by up to 0.6 eV, and some metals' were off by as large a share or more. A small shift whose initial- and final-state parts nearly cancel can be off by a larger one. A member with unlike atoms of an element gives the sort that its note names. Unless the quantity names an element, that atom can be of another element from one member to the next, as the one that binds comes first. Outside metals each face has its own zero, its vacuum level, so a change of binding energy between faces includes that of their potentials, and spectra wouldn't show it as it stands. Members can differ in their site and coverage, and their own records have the known errors."], "members": [{"member": "MgCp2", "note": "1s of C in MgCp2, bonded to H and 2 C, and to Ni of the surface; its own record has a doubt; its sort is unchecked against measurements", "r²SCAN": 284.23, "RPBE": 284.2, "PBEsol": 284.3}, {"member": "CoCp2", "note": "1s of C in CoCp2, bonded to H, 2 C and Co, and to Ni of the surface; its own record has a doubt; its sort is unchecked against measurements", "r²SCAN": 284.62, "RPBE": 284.62, "PBEsol": 284.75}, {"member": "NiCp2", "note": "1s of C in NiCp2, bonded to H and 2 C, and to Si of the surface; its own record has a doubt; its sort is unchecked against measurements", "r²SCAN": 283.93, "RPBE": 283.98, "PBEsol": 284.07}, {"member": "RuCp2", "note": "1s of C in RuCp2, bonded to H, 2 C and Ru, and to Ni of the surface; its own record has a doubt; its sort is unchecked against measurements", "r²SCAN": 284.68, "RPBE": 284.67, "PBEsol": 284.8}], "agreement": {"margin": 0.1, "all methods": {"on_each_member's_sign": {"agree": 4, "disagree": 0}, "on_each_pair's_order": {"agree": 5, "disagree": 0, "too_close_to_tell": 1}}, "RPBE against r²SCAN": {"on_each_member's_sign": {"agree": 4, "disagree": 0}, "on_each_pair's_order": {"agree": 5, "disagree": 0, "too_close_to_tell": 1}, "mean_difference": 0.0025, "mean_absolute_difference_as_percent_of_the_mean_size": 0.0, "mean_absolute_difference_in_changes_between_members_as_percent_of_their_mean_size": 9.5}, "PBEsol against r²SCAN": {"on_each_member's_sign": {"agree": 4, "disagree": 0}, "on_each_pair's_order": {"agree": 5, "disagree": 0, "too_close_to_tell": 1}, "mean_difference": 0.115, "mean_absolute_difference_as_percent_of_the_mean_size": 0.0, "mean_absolute_difference_in_changes_between_members_as_percent_of_their_mean_size": 8.3}}}, {"quantity": "shift from the substrate's own line, of a surface atom that the species has changed, in eV", "methods_and_checks": ["Plane-wave PAW DFT in VASP 6.6.1, as the difference of total energies with and without a core hole, corrected on a surface for the hole's periodic images. Each functional takes the same structure, which r²SCAN+rVV10 in our DFT code relaxed, mostly from a learned potential's proposal. Each element's binding energies are tied to one measured line, so the functionals' agreement on their size shows little, and it's their changes between members that test them. The runs have a frozen core, and on our test molecules r²SCAN's 2p shifts of Al, Si, P and S were on average 6 to 7% larger than all-electron PySCF's, by up to 0.6 eV, and some metals' were off by as large a share or more. A small shift whose initial- and final-state parts nearly cancel can be off by a larger one. A member with unlike atoms of an element gives the sort that its note names. Unless the quantity names an element, that atom can be of another element from one member to the next, as the one that binds comes first. Outside metals each face has its own zero, its vacuum level, so a change of binding energy between faces includes that of their potentials, and spectra wouldn't show it as it stands. Members can differ in their site and coverage, and their own records have the known errors."], "members": [{"member": "MgCp2", "note": "2p3/2 of surface Ni bonded to 4 Si, and to 2 C of the species; its own record has a doubt; its sort is unchecked against measurements", "r²SCAN": -0.69, "RPBE": -0.67, "PBEsol": -0.66}, {"member": "CoCp2", "note": "2p3/2 of surface Ni bonded to 4 Si, and to 2 C of the species; its own record has a doubt; its sort is unchecked against measurements", "r²SCAN": -0.77, "RPBE": -0.74, "PBEsol": -0.72}, {"member": "NiCp2", "note": "2p3/2 of surface Si bonded to 4 Ni and Si, and to C of the species; its own record has a doubt; its sort is unchecked against measurements", "r²SCAN": -0.33, "RPBE": -0.34, "PBEsol": -0.31}, {"member": "RuCp2", "note": "2p3/2 of surface Ni bonded to 4 Si, and to 2 C of the species; its own record has a doubt; its sort is unchecked against measurements", "r²SCAN": -0.74, "RPBE": -0.72, "PBEsol": -0.7}], "agreement": {"margin": 0.1, "all methods": {"on_each_member's_sign": {"agree": 4, "disagree": 0}, "on_each_pair's_order": {"agree": 3, "disagree": 0, "too_close_to_tell": 3}}, "RPBE against r²SCAN": {"on_each_member's_sign": {"agree": 4, "disagree": 0}, "on_each_pair's_order": {"agree": 3, "disagree": 0, "too_close_to_tell": 3}, "mean_difference": 0.015, "mean_absolute_difference_as_percent_of_the_mean_size": 3.2, "mean_absolute_difference_in_changes_between_members_as_percent_of_their_mean_size": 8.8}, "PBEsol against r²SCAN": {"on_each_member's_sign": {"agree": 4, "disagree": 0}, "on_each_pair's_order": {"agree": 3, "disagree": 0, "too_close_to_tell": 3}, "mean_difference": 0.035, "mean_absolute_difference_as_percent_of_the_mean_size": 5.5, "mean_absolute_difference_in_changes_between_members_as_percent_of_their_mean_size": 7.3}}}]}